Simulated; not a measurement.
{"formula": "LiLa5Si4ON10", "space_group": "P1", "property": "band gap under pressure", "method": {"name": "r²SCAN, from cells of slightly less and more volume with the shape and atoms relaxed, at 0 K", "program": "dft", "known_error": "In our tests of r²SCAN on nine mostly stiff crystals without moments, the gap's dE/d ln V was on average 1.0 eV from the measured one and its dE/dP 7 meV per GPa, though a soft crystal's error per GPa can be many times that."}, "notes": ["The remaining notes are on the crystal's structure and ground state.", "The gap in r²SCAN is typically 20 to 30% too narrow, by our tests."], "caution": "Some of these results are doubtful; see the notes after them.", "values": {"gap_slope_with_pressure_meV_per_GPa": -2.8, "gap_slope_with_log_volume_eV": 0.39, "least_direct_gap_slope_with_log_volume_eV": -0.81, "hydrostatic_bulk_modulus_GPa": 141}, "structure": {"cell": {"a": 5.748, "b": 6.537, "c": 8.35, "alpha": 103.19, "beta": 107.42, "gamma": 94.63}, "sites": [["Li", "1a", -0.0368, 0.0009, -0.0231], ["La", "1a", 0.0023, 0.4881, 0.9977], ["La", "1a", 0.2199, 0.275, 0.3794], ["La", "1a", 0.4185, 0.1406, 0.8415], ["La", "1a", 0.5939, 0.8395, 0.1728], ["La", "1a", 0.7877, 0.7246, 0.6337], ["Si", "1a", 0.1281, 0.7864, 0.4167], ["Si", "1a", 0.3345, 0.6398, 0.7683], ["Si", "1a", 0.6804, 0.3527, 0.2504], ["Si", "1a", 0.8848, 0.2034, 0.6024], ["O", "1a", 0.2486, 0.8662, 0.281], ["N", "1a", -0.0033, 0.9939, 0.4965], ["N", "1a", 0.1473, 0.3966, 0.7079], ["N", "1a", 0.2082, 0.8168, 0.8945], ["N", "1a", 0.3344, 0.7055, 0.5751], ["N", "1a", 0.382, 0.3751, 0.1424], ["N", "1a", 0.6408, 0.6447, 0.8799], ["N", "1a", 0.6777, 0.2955, 0.4461], ["N", "1a", 0.791, 0.1266, 0.7582], ["N", "1a", 0.7939, 0.1624, 0.1266], ["N", "1a", 0.8871, 0.5848, 0.2961]], "relaxed_in": "r²SCAN", "starting_structure": "a calculated one from the Materials Project"}, "ground_state": {"method": "r²SCAN", "program": "dft", "energy_above_hull_meV_per_atom": 0, "band_gap_eV": 2.73, "magnetic_order": "none"}, "notes_on_the_results": {"notes": ["With 2% less and more volume (steps of 0.02 in ln V), and the shape and atoms relaxed, the pressure changes by +2.91 and −2.72 GPa, which is a bulk modulus of 141 GPa. Each 1% of volume changes a by 0.22%, b by 0.38% and c by 0.42%, and the angles too.", "The r²SCAN gap changes by −7 meV when squeezed and by +9 meV when stretched, so dE/d ln V is 0.39 eV and dE/dP is −2.8 meV per GPa.", "The least direct gap changes by +18 meV when squeezed and by −14 meV when stretched, so its dE/d ln V is −0.81 eV and its dE/dP is 5.8 meV per GPa.", "A slope of under 1 eV in the volume is within the method's error, so even its sign is unsure."]}, "run_times": {"this_property": ["r²SCAN relaxation in a fixed cell, 9 runs (21 atoms, 144 k-points): from 57 s to 2.6 min (both of those: 6 steps) on 16 vCPUs, summing to 14 min.", "r²SCAN single point with band energies, 3 runs (21 atoms): from 18 s (45 k-points, bands at 68 k-points) to 28 s (45 k-points, bands at 87 k-points) on 16 vCPUs (Intel Xeon), summing to 71 s.", "Together these used 4.1 vCPU-hours."]}}